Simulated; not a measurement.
{"formula": "CaAu6Zn6", "space_group": "Immm", "property": "Mössbauer parameters", "of": {"nucleus": "197Au"}, "method": {"name": "r²SCAN", "program": "dft", "known_error": "Those of linear gold(I) were 11 to 38% too small, and those of square-planar gold(III) up to 1.9 mm/s off, most of all where the measured one is near zero."}, "notes": ["Spin–orbit coupling is left out, which can move the gradients at and beside Au. In our tests it moved some heavy elements' by next to nothing, and Bi's in Bi₂Se₃ by over half.", "The line was fitted to shifts from −1.47 to +2.45 mm/s, so one outside that range may be further off."], "caution": "Some of these results are doubtful; see the notes after them.", "values": {"sites": {"Au1": {"isomer_shift_mm_per_s": null, "quadrupole_splitting_mm_per_s": 0.86, "Vzz_1e21_V_per_m2": 8.14, "asymmetry": 0.12, "Vzz_axis": "along b (along its bonds to Au and Ca)"}, "Au2": {"isomer_shift_mm_per_s": null, "quadrupole_splitting_mm_per_s": 0.7, "Vzz_1e21_V_per_m2": 6.25, "asymmetry": 0.59, "Vzz_axis": "along a"}, "Au3": {"isomer_shift_mm_per_s": null, "quadrupole_splitting_mm_per_s": -1.56, "Vzz_1e21_V_per_m2": -14.6, "asymmetry": 0.17, "Vzz_axis": "along b"}}}, "structure": {"cell": {"a": 5.191, "b": 8.985, "c": 9.297}, "sites": [["Ca", "2a", 0, 0, 0], ["Au", "4g", 0, 0.3366, 0], ["Au", "4i", 0, 0, 0.3429], ["Au", "4j", 0.5, 0, 0.1801], ["Zn", "4h", 0, 0.2622, 0.5], ["Zn", "8k", 0.25, 0.25, 0.25]], "relaxed_in": "r²SCAN", "starting_structure": "a calculated one from the Alexandria database"}, "ground_state": {"method": "r²SCAN", "program": "dft", "energy_above_hull_meV_per_atom": 0, "magnetic_order": "none"}, "notes_on_the_results": {"notes": ["The parameters are for atoms at rest. Velocities are for the γ ray of 77.3 keV. The splitting has the sign of eQVzz, for the ground level's tabulated quadrupole moment Q of +547 mb (Stone, IAEA, INDC(NDS)-0833, 2021). A site's number counts its element's sites in the structure's order.", "At Au1 the isomer shift comes out as +2.99 mm/s.", "At Au1, a coarser mesh of k-points changes the quadrupole splitting by 0.06 mm/s.", "At Au2 the isomer shift comes out as +1.99 mm/s.", "At Au2, a coarser mesh of k-points changes the quadrupole splitting by 0.06 mm/s.", "At Au3 the isomer shift comes out as +3.03 mm/s.", "At Au3, a coarser mesh of k-points changes the quadrupole splitting by 0.10 mm/s.", "By Löwdin's projections in the DFT code, Au1's d orbitals hold 9.78 electrons, and dxy + dx²−y² − (dxz + dyz)/2 − dz² is 0.00, with z along the axis of Vzz; Au2's d orbitals hold 9.78 electrons, and dxy + dx²−y² − (dxz + dyz)/2 − dz² is −0.02, with z along the axis of Vzz; Au3's d orbitals hold 9.76 electrons, and dxy + dx²−y² − (dxz + dyz)/2 − dz² is +0.03, with z along the axis of Vzz. These counts move charge from anions to cations, so they compare only between sites with like neighbours, and to about 0.03 electron. A positive imbalance makes Vzz more positive, but uneven p orbitals, which aren't counted, often outweigh it.", "The isomer shift is against a source in Pt, from the density at the nucleus by a straight line that is fitted to the measured shifts of 12 sites. It misses those by nearly a fifth of their range, so the shift isn't given as a value.", "The remaining notes are on the crystal's structure and ground state.", "Learned potentials relaxed some other structures of this formula and put them higher, and DFT didn't calculate them, so one may still be lower."]}, "run_times": {"this_property": ["r²SCAN single point with electric field gradients (13 atoms, 864 k-points): 4.7 min on 4 vCPUs (Intel Xeon).", "r²SCAN single point with electric field gradients on a coarser k-mesh as a check (13 atoms, 500 k-points): 71 s on 4 vCPUs (Intel Xeon).", "r²SCAN single point (13 atoms, 500 k-points): 20 s on 16 vCPUs (AMD EPYC).", "Together these used 29 vCPU-minutes."]}}